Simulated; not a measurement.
{"formula": "Cu2MgSiS4", "space_group": "Pmn2_1", "property": "point defect", "of": {"defect": "Cu vacancy"}, "method": {"name": "HSE06 supercell at one k-point, with the atoms held where r²SCAN left them after a search in PBEsol, and corrected for its size", "program": "VASP 6.6.1, with our DFT code for the band gap and the permittivities, and pydefect 0.10.1 for the correction", "known_error": "This sort of defect wasn't checked systematically, but donors' levels deeper than 0.1 eV were 0.3 eV from measured ones on average, and anion vacancies' 0.5 eV."}, "notes": ["Charges from +1 to −1 were calculated, in a supercell of 64 atoms whose images lie 11.7 Å apart. There, at one mean-value k-point, away from Γ, VASP relaxed six defect structures with PBEsol, and then, with r²SCAN, the best at each charge that the defect held. A relaxation stops, often at its first step in the second functional, once it is predicted to gain under 4 meV more in the first or 8 meV in the second, and that gain is counted. One that runs out of steps may have up to 50 meV left. The size correction (after Kumagai and Oba) uses a static permittivity of 7.8 to 8.3 by axis.", "The remaining notes are on the crystal's structure and ground state.", "r²SCAN puts Cu's and Ag's filled d levels too high, so such a compound's gap is typically 0.6 to 1.1 eV too narrow, and can close."], "caution": "Some of these results are doubtful; see the notes after them.", "structure": {"cell": {"a": 7.543, "b": 6.406, "c": 6.17}, "sites": [["Cu", "4b", 0.2479, 0.1766, 0], ["Mg", "2a", 0, 0.3439, 0.4897], ["Si", "2a", 0, 0.678, 0.9919], ["S", "2a", 0, 0.3587, 0.889], ["S", "2a", 0, 0.6953, 0.3389], ["S", "4b", 0.2284, 0.8379, 0.8691]], "relaxed_in": "r²SCAN", "starting_structure": "a measured one from the Crystallography Open Database"}, "values": {"host_band_gap_eV": 3.06, "stable_charges": [0, -1], "transition_levels": [{"charges": "0/-1", "above_valence_band_eV": 0.21, "below_conduction_band_eV": 2.85, "kind": "shallow acceptor"}]}, "ground_state": {"method": "r²SCAN", "program": "our DFT code", "energy_above_hull_meV_per_atom": 2, "magnetic_order": "none"}, "notes_on_the_results": {"notes": ["VASP then ran HSE06 on two of the defect's structures and on the perfect cell, with the atoms held. Those are the states that were stable in r²SCAN or might become so, and the hybrid hasn't tested any other charge. The valence-band top is the perfect cell's highest level, moved by r²SCAN's step from its k-point to the true top, and the gap of 3.1 eV is HSE06's by our DFT code.", "As the Fermi level rises through the gap, the defect's charge goes from 0 to −1. (0/−1) is shallow: no deeper state of its hole was found, and a hydrogen-like model with a calculated band mass of 0.98 free-electron masses binds it by roughly 0.21 eV. No positive state was found to be stable in the gap.", "Counting from the valence-band top, the study from r²SCAN's energies, in the same gap, has (0/−1) shallow, about 0.21 eV from the valence-band top by a hydrogen-like model.", "At a charge of −1, its 4 nearest S (at first 2.29 to 2.32 Å away) move about 0.05 Å inwards.", "In HSE06 some of the charge is in a band at a charge of 0, so that state is left out.", "These further numbers aren't settled. A state at a charge of 0 isn't counted, since some of the charge is in a band. If it is counted, then by HSE06's own states, at 0 and −1, (0/−1) lies 0.18 eV above the valence-band top. The energy of so spread a hole depends on the cell. At its one k-point, the perfect crystal's highest filled level lies 0.12 eV below the valence-band top, and the hole gains up to 0.11 eV by exchange with itself.", "A shallow level's depth isn't the hybrid's own, since the model takes its mass and permittivity from the study in r²SCAN. HSE06 often makes so wide a gap too narrow, by a few tenths of an eV or, in the widest, by over 2 eV, so levels may lie further from one edge or both than is given, and one just inside the true gap may be missed."]}, "run_times": {"this_property": ["Our DFT code, r²SCAN single point (16 atoms, 36 k-points): 9 s on 4 vCPUs (AMD EPYC).", "Our DFT code, HSE06 single point with band energies (16 atoms, 36 k-points, bands at 3 k-points): 84 s on 16 vCPUs (AMD EPYC).", "Our DFT code, r²SCAN single point with band energies (16 atoms, 64 k-points, bands at 4 k-points): 11 s on 4 vCPUs (AMD EPYC).", "Our DFT code, r²SCAN DFPT Γ-point phonons, permittivity and Born charges with their ground state (16 atoms, 54 k-points, further k-points of its own for the field's response): 63 s on 16 vCPUs (AMD EPYC).", "pydefect, finite-size charge corrections, 6 runs: 2 s each on 4 vCPUs, summing to 12 s.", "Its runs, timed or not, include those on the perfect crystal, and the semilocal search for the defect's structures."]}}